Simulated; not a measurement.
{"formula": "InS", "space_group": "Pnnm", "property": "band gap", "method": {"name": "HSE06, without phonons or spin–orbit coupling, but for the values that name the coupling", "program": "dft", "known_error": "In our tests on 150 semiconductors to which it gave 1 to 4 eV, HSE06 missed the measured gap by 0.3 eV on average, and was up to about 1 eV too narrow in ionic ones."}, "notes": ["HSE06's band edges were sought on its k-mesh, at points where the ground state's bands lie at or near their edges, and where its own levels pointed to a narrower gap. So a place that symmetry doesn't fix is usually taken from those bands, and is only rough.", "Coordinates of k are in the reciprocal axes of the conventional cell."], "caution": "The crystal's structure or ground state is in some doubt; see the notes after the results.", "structure": {"cell": {"a": 4.706, "b": 10.657, "c": 3.964}, "sites": [["In", "4g", 0.124, 0.1194, 0], ["S", "4g", 0.0419, 0.6552, 0]], "relaxed_in": "r²SCAN", "starting_structure": "a measured one from the Crystallography Open Database"}, "values": {"band_gap_eV": 2.2, "gap_type": "indirect", "valence_top_at": "near k = (0.34, 0, 0)", "conduction_bottom_at": "near k = (0, 0.29, 0)", "least_direct_gap_eV": 2.54, "least_direct_gap_at": "near k = (0, 0.23, 0)", "band_gap_with_spin_orbit_eV": 2.2}, "measured": ["The measured band gap is 1.9 eV, an indirect gap, at room temperature, by optical measurements, on a single crystal, taken here to be of the form with space group Pnnm (quoted by Kushwaha et al., arXiv:1309.7485, 2013).", "The measured least direct gap is 2.58 eV, at 10 K, by electroreflectance, on a single crystal (quoted by Kushwaha et al., arXiv:1309.7485, 2013).", "A measured gap includes the effects of vibrations and of spin–orbit coupling, which usually narrow it, and an optical one is lower again by the exciton's binding. Where the gap is indirect, a value that isn't said to be direct or indirect may be the lowest direct gap.", "Measured: band gap 1.9 eV (orthorhombic).", "Measured: band gap 2.11 eV (orthorhombic, single crystal, 10 K, optical absorption).", "Measured: band gap 2.07 eV (β, orthorhombic, indirect).", "Measured: smallest direct gap 2.58 eV (orthorhombic, single crystal, 10 K, optical absorption).", "Measured: smallest direct gap 2.45 eV (single crystal, 290 K, electroreflectance)."], "ground_state": {"method": "r²SCAN", "program": "dft", "energy_above_hull_meV_per_atom": 0, "band_gap_eV": 1.79, "magnetic_order": "none"}, "notes_on_the_results": {"notes": ["Spin–orbit coupling doesn't change the gap in r²SCAN on this structure, and so is taken not to change HSE06's.", "The remaining notes are on the crystal's structure and ground state.", "Its volume ends 7% larger than in the measured structure from which it began, which is beyond the usual error."]}, "run_times": {"this_property": ["HSE06 single point with band energies (8 atoms, 64 k-points, bands at 6 k-points): 86 s on 16 vCPUs (Intel Xeon).", "r²SCAN+SOC single point with band energies (8 atoms, 48 k-points, with a search for the band edges): 1.8 min on 16 vCPUs (Intel Xeon).", "Together these used 51 vCPU-minutes.", "Of these, the runs added for a study of the band edges with spin–orbit coupling used 28 vCPU-minutes."]}}